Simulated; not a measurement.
{"formula": "Mn3Rh3Pt2", "space_group": "Cmmm", "property": "plasma frequency and Fermi velocity", "method": {"name": "r²SCAN", "program": "The DFT code and BoltzTraP2 26.3.1", "known_error": "In our tests on 28 metals, its plasma frequencies missed the measured ones by 13% in the median and were mostly too high, most of all in the magnets Fe and FeSn, at 1.7 and 2.6 times the measured."}, "notes": ["BoltzTraP2 interpolated the bands from 5236 irreducible k-points. The sums over the Fermi surface are at 300 K, without spin–orbit coupling, averaged over magnetic domains. The plasma frequency is Drude's, unscreened. All electrons are taken to have one mean free path λ, which isn't calculated. Correlations that make electrons heavier are left out.", "These are the figures of the magnetic order that is given, and can change much with that order.", "The remaining notes are on the crystal's structure and ground state.", "A non-collinear magnetic order, of which none was calculated, may be lower.", "r²SCAN can give a metal moments that are too large, or that the real one lacks, and can choose the wrong order.", "r²SCAN's large moments on Mn made several metals' volumes over 5% too large in our tests."], "structure": {"cell": {"a": 7.474, "b": 7.811, "c": 3.89}, "sites": [["Mn", "2a", 0, 0, 0], ["Mn", "4j", 0, 0.2584, 0.5], ["Rh", "2b", 0.5, 0, 0], ["Rh", "4h", 0.2432, 0, 0.5], ["Pt", "4e", 0.25, 0.25, 0]], "relaxed_in": "r²SCAN", "starting_structure": "a calculated one from the Open Quantum Materials Database"}, "values": {"plasma_frequency_eV": 3.19, "rms_fermi_velocity_1e5_m_per_s": 2.76, "resistivity_times_mean_free_path_1e-16_ohm_m2": 14.8, "lowest_plasma_frequency_eV": 3.08, "highest_plasma_frequency_eV": 3.41, "resistivity_times_mean_free_path_along_best_axis_1e-16_ohm_m2": 12.3, "resistivity_times_mean_free_path_along_worst_axis_1e-16_ohm_m2": 16.7}, "ground_state": {"method": "r²SCAN", "program": "dft", "energy_above_hull_meV_per_atom": 49, "magnetic_order": "antiferromagnetic"}, "notes_on_the_results": {"notes": ["The plasma frequency is 3.41 eV along c, 3.08 along b and 3.08 along a, with a root mean square of 3.19. On their own k-mesh, these sums have 0.73 states per eV and atom at the Fermi level.", "The resistivity times λ is 12.3 × 10⁻¹⁶ Ω m² along c, 16.3 along a and 16.7 along b, with a harmonic mean of 14.8."]}, "run_times": {"this_property": ["r²SCAN single point with band energies, 30 runs (16 atoms, 480 k-points, spin-polarised): from 34 s (bands at 105 k-points) to 3.7 min (bands at 327 k-points) on 16 vCPUs, summing to 46 min.", "BoltzTraP2, band interpolation and Boltzmann transport, 4 runs (16 atoms, 22 bands): from 4 s (105 irreducible k-points) to 20 s (1,826 irreducible k-points) on 4 vCPUs (AMD EPYC), summing to 35 s.", "BoltzTraP2, band interpolation and Boltzmann transport (16 atoms, 22 bands, 5,236 irreducible k-points): 65 s on 32 vCPUs (Intel Xeon).", "Together these used 13 vCPU-hours."]}}